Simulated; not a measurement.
{"formula": "CuC2S2O6F6", "space_group": "P-1", "property": "surface energy and band edges", "of": {"face": "(0 0 1)", "termination": "2 F, with F at 0.13 Å beneath it as cut"}, "method": {"name": "r²SCAN+rVV10 on a slab, with HSE06 for the band edges that are marked so", "program": "dft", "known_error": "Magnets with a gap are untested, and on ten faces of other crystals ionisation energies were on average 0.8 eV too low in r²SCAN and 0.4 eV off in HSE06, and up to 1.7 and 1.1 too low."}, "notes": ["The slab was started in the crystal's magnetic order, and no other was tried at the face.", "Layers, chains or molecules can stay where the learned potential left them, with forces under the limit, so the outer atoms' moves are unsure.", "The moments are sizes, for each element's outermost atoms, however deep those lie. Each is within a sphere whose radius is about 0.4 of its atom's shortest bond, so a change in that bond at the face changes the value by that alone.", "The cut breaks no bond between nearest neighbours.", "The slab's atoms weren't shaken in DFT, so any distortion that orders the orbitals at the face may have been missed. In our tests with a U on six faces whose ions have a choice of orbitals, shaking lowered two surface energies, by 12 and 23%.", "The slab is bare and stoichiometric. A learned potential (PET-OMat) chose its cut and starting positions, from which r²SCAN+rVV10 relaxed it, with its middle held. A reconstruction may have been missed.", "The remaining notes are on the crystal's structure and ground state.", "r²SCAN binds monovalent Cu in oxides too weakly against divalent Cu and the metal, by about 0.1 eV for each Cu atom in our test against measurement. So it makes Cu₂O unstable against CuO and Cu, though the real one is stable.", "Without a U, the gap in r²SCAN+rVV10 of a compound with moments on an open d shell can be several times too narrow.", "r²SCAN+rVV10 can choose the wrong magnetic order, or give one to a crystal that really has none."], "structure": {"cell": {"a": 4.723, "b": 4.868, "c": 10.525, "alpha": 87.84, "beta": 77.39, "gamma": 61.93}, "sites": [["Cu", "1a", 0, 0, 0], ["C", "2i", 0.4438, 0.7936, 0.336], ["S", "2i", 0.4492, 0.2722, 0.8437], ["O", "2i", 0.1393, 0.2574, 0.8815], ["O", "2i", 0.2747, 0.994, 0.1171], ["O", "2i", 0.4189, 0.5745, 0.869], ["F", "2i", 0.1607, 0.7896, 0.3825], ["F", "2i", 0.3194, 0.4334, 0.6162], ["F", "2i", 0.4133, 0.0675, 0.3706]], "relaxed_in": "r²SCAN+rVV10", "starting_structure": "a measured one from the Crystallography Open Database", "slab": {"atoms": 102, "thickness_A": 30.7, "surface_cell": {"a": 4.87, "b": 8.35, "gamma": 92.9}}}, "values": {"surface_energy_J_per_m2": 0.088, "cleavage_energy_meV_per_A2": 11.0, "ionisation_energy_eV": 6.91, "electron_affinity_eV": 5.7, "ionisation_energy_hse06_eV": 8.57, "electron_affinity_hse06_eV": 4.49, "gap_at_face_eV": 1.21, "tensile_surface_stress_averaged_over_directions_N_per_m": 0.0, "outer_atoms_move_out_from_slab_middle_A": {"F": 0.02}, "moment_within_spheres_of_topmost_atoms_μB": {"Cu": 0.74}, "their_moment_within_spheres_in_the_crystal_μB": {"Cu": 0.74}}, "ground_state": {"method": "r²SCAN+rVV10", "program": "dft", "energy_above_hull_meV_per_atom": 128, "magnetic_order": "antiferromagnetic"}, "notes_on_the_results": {"notes": ["The remaining notes are on the crystal's structure and ground state.", "Its volume ends 6% smaller than in the measured structure from which it began. The calculation leaves out thermal and zero-point expansion."]}, "run_times": {"this_property": ["The learned potential PET-OMat, first guess at the structure, which DFT may not use (34 atoms): 14 s on 4 vCPUs (Intel Xeon).", "The learned potential PET-OMat, screening and relaxations of candidate slabs, 5 runs: from 19 s (at most 96 atoms) to 14 min (at most 200 atoms, 9 faces) on 16 vCPUs (Intel Xeon), summing to 28 min.", "r²SCAN+rVV10 relaxation in a fixed cell, 6 runs (spin-polarised, cell with vacuum): from 67 s (68 atoms, 8 k-points, 7 steps) to 6.7 min (170 atoms, 4 k-points, 9 steps) on 16 vCPUs (Intel Xeon), summing to 20 min.", "r²SCAN+rVV10 single point, 11 runs (spin-polarised): from 12 s (34 atoms, 30 k-points) to 3.5 min (170 atoms, 5 k-points, cell with vacuum) on 16 vCPUs (Intel Xeon), summing to 13 min.", "r²SCAN+rVV10 single point with band energies, 4 runs (spin-polarised): from 11 s (34 atoms, 20 k-points, bands at 1 k-point) to 7.0 min (170 atoms, 5 k-points, bands at 14 k-points, cell with vacuum) on 16 vCPUs (Intel Xeon), summing to 15 min.", "HSE06 single point with band energies (34 atoms, 20 k-points, bands at 4 k-points, spin-polarised): 80 s on 16 vCPUs (AMD EPYC).", "HSE06 single point, 3 runs (spin-polarised, cell with vacuum): from 5.8 min (68 atoms, 6 k-points) to 7.9 min (102 atoms, 3 k-points) on 16 vCPUs (Intel Xeon), summing to 21 min.", "r²SCAN+rVV10 single point (34 atoms, 45 k-points, spin-polarised): 12 s on 16 vCPUs (AMD EPYC).", "Together these used 26 vCPU-hours.", "These runs were for 3 cuts of its faces together."]}}